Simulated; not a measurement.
{"formula": "LaNiRhAsP", "space_group": "P4/nmm", "property": "orbital make-up of the electronic states", "method": {"name": "r²SCAN, with Löwdin's projections of the states", "program": "our DFT code", "known_error": "In our tests on 61 crystals, our DFT code and VASP agreed within 0.05 eV on a centre and 1 point on a share nine times in ten, but another choice of orbitals often changes a share by 10 to 60% of itself, and typically moves a centre by 0.1 eV, or by 0.3 for an early metal's d and 0.7 for a metal's p."}, "notes": ["Our DFT code projects the states on free atoms' orbitals, made orthogonal by Löwdin's method, and our own script averages over energy, so counts and shares are approximate.", "A shell's centre is the mean energy of the middle 80% of its filled states, over all its element's atoms, and its marks are the means around their 10% and 90% points. Its count includes its share of the bonds, so a formally empty shell has one too.", "Energies are from the Fermi level, and states are counted down to −12 eV, or −17 for La 5d, As 4s, As 4p and P 3p. A shell may have gaps between its marks, so its centre is a mean and needn't be a level. Weight in a distant band can pull a mark far out, and the centre too.", "Densities of states are of both spins, and are converged to about 5%, except beside narrow peaks and in dips. Those at the Fermi level are averaged over about 0.1 eV, so beside a steep edge they take in its tail.", "The rest of the states lies in shells that aren't named, such as most elements' outer s, or in no orbital, as between the atoms. Most metals' empty p shells aren't projected on, so their neighbours' counts and shares take in part of that weight.", "The d shell of La is wide enough to take in part of the neighbours' states, so its weight in the filled states and at the Fermi level can be too high.", "The f shell of La is empty in the free atom, so its count is mixed in from other states, and its weight in the filled states and at the Fermi level depends much on the projection."], "caution": "The crystal's structure or ground state is in some doubt; see the notes after the results.", "values": {"filled_shells": {"La 5d": {"electrons_per_atom": 2.3, "centre_eV": null, "lower_mark_eV": null, "upper_mark_eV": -0.6}, "La 4f": {"electrons_per_atom": 0.2, "centre_eV": -2.27, "lower_mark_eV": -5.8, "upper_mark_eV": -0.3}, "Ni 3d": {"electrons_per_atom": 8.8, "centre_eV": -2.42, "lower_mark_eV": -4.3, "upper_mark_eV": -1.2}, "Rh 4d": {"electrons_per_atom": 8.3, "centre_eV": -3.13, "lower_mark_eV": -5.4, "upper_mark_eV": -1.2}, "As 4s": {"electrons_per_atom": 1.6, "centre_eV": -11.56, "lower_mark_eV": -13.4, "upper_mark_eV": -5.2}, "As 4p": {"electrons_per_atom": 3.5, "centre_eV": -4.28, "lower_mark_eV": -7.3, "upper_mark_eV": -1.2}, "P 3p": {"electrons_per_atom": 3.5, "centre_eV": -4.52, "lower_mark_eV": -6.0, "upper_mark_eV": -1.2}}, "states_at_the_fermi_level_per_eV_per_atom": 0.31, "mean_states_per_eV_per_atom_in_ranges_from_the_fermi_level": {"−1.5 to 0 eV": 0.53, "−0.3 to 0 eV": 0.44, "0 to 0.3 eV": 0.39, "0 to 1.5 eV": 0.42}, "shares_at_the_fermi_level_percent": {"Rh 4d": 43, "P 3p": 15, "La 5d": 14, "Ni 3d": 12, "As 4p": 7, "La 4f": 3, "As 4s": 1, "the rest": 6}, "states_at_the_fermi_level_per_eV_per_atom_of_its_element": {"La 5d": 0.21, "La 4f": 0.041, "Ni 3d": 0.18, "Rh 4d": 0.67, "As 4s": 0.014, "As 4p": 0.1, "P 3p": 0.24}}, "structure": {"origin_choice": 2, "cell": {"a": 4.193, "c": 9.564}, "sites": [["La", "2c", 0.25, 0.25, 0.2525], ["Ni", "2c", 0.25, 0.25, 0.6234], ["Rh", "2a", 0.75, 0.25, 0], ["As", "2b", 0.75, 0.25, 0.5], ["P", "2c", 0.25, 0.25, 0.8629]], "relaxed_in": "r²SCAN", "starting_structure": "a calculated one from the Open Quantum Materials Database"}, "ground_state": {"method": "r²SCAN", "program": "our DFT code", "energy_above_hull_meV_per_atom": 86, "magnetic_order": "antiferromagnetic", "kind_of_order_is_decided_in_this_method": false}, "notes_on_the_results": {"notes": ["Part of La 5d lies far down, among the s bands, which pull its lower mark down to −9.7 eV, and can pull its centre too, which comes out at −3.37 eV, so neither is given as a value.", "Within 1.5 eV of the Fermi level the density of states, per eV and atom and averaged over about 0.1 eV, is highest (0.87) at the lower end of that range. Within 1.5 eV of the Fermi level it is lowest (0.18) at +1.30 eV.", "The remaining notes are on the crystal's structure and ground state.", "The magnetic order is undecided, since the lowest states are too close to rank with confidence. DFT often gives a metal weak moments that the real one lacks, so this one's may not be real."]}, "run_times": {"this_property": ["Our DFT code, r²SCAN single point with density of states (20 atoms, 243 k-points, 1,024-point k-mesh for the density of states, spin-polarised): 64 s on 16 vCPUs (AMD EPYC)."]}}